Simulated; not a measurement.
{"formula": "YIrSn", "space_group": "Pnma", "property": "Mössbauer parameters", "of": {"nucleus": "193Ir"}, "method": {"name": "r²SCAN", "program": "dft", "known_error": "These runs use's own PAW data, which differ from the ground state's."}, "notes": ["Spin–orbit coupling is left out, which can move the gradients at and beside Ir and Sn. In our tests it moved some heavy elements' by next to nothing, and Bi's in Bi₂Se₃ by over half."], "structure": {"cell": {"a": 6.998, "b": 4.549, "c": 7.995}, "sites": [["Y", "4c", 0.0204, 0.25, 0.1888], ["Ir", "4c", 0.2705, 0.25, 0.8973], ["Sn", "4c", 0.1654, 0.25, 0.5739]], "relaxed_in": "r²SCAN", "starting_structure": "a calculated one from the Materials Project"}, "values": {"sites": {"Ir": {"isomer_shift_mm_per_s": 0.54, "quadrupole_splitting_mm_per_s": 4.07, "Vzz_1e21_V_per_m2": 25.5, "asymmetry": 0.45, "Vzz_axis": "at 88° to its shortest bond (to Sn)"}}}, "ground_state": {"method": "r²SCAN", "program": "dft", "energy_above_hull_meV_per_atom": 0, "magnetic_order": "none"}, "notes_on_the_results": {"notes": ["The parameters are for atoms at rest. Velocities are for the γ ray of 73 keV. The splitting has the sign of eQVzz, for the ground level's tabulated quadrupole moment Q of +751 mb (Stone, IAEA, INDC(NDS)-0833, 2021).", "By Löwdin's projections in the DFT code, Ir's d orbitals hold 8.22 electrons, and dxy + dx²−y² − (dxz + dyz)/2 − dz² is −0.01, with z along the axis of Vzz. These counts move charge from anions to cations, so they compare only between sites with like neighbours, and to about 0.03 electron. A positive imbalance makes Vzz more positive, but uneven p orbitals, which aren't counted, often outweigh it.", "The isomer shift is against Ir metal, from the density at the nucleus by a straight line that is fitted to the measured shifts of 7 sites. So few sites make the known error itself unsure, and five of them are complex ions, which we calculated in salts of our own choice."]}, "run_times": {"this_property": ["r²SCAN single point with electric field gradients (12 atoms, 756 k-points): 3.3 min on 4 vCPUs (Intel Xeon).", "r²SCAN single point with electric field gradients on a coarser k-mesh as a check (12 atoms, 360 k-points): 42 s on 4 vCPUs (Intel Xeon).", "r²SCAN single point (12 atoms, 360 k-points): 12 s on 16 vCPUs (AMD EPYC).", "Together these used 19 vCPU-minutes."]}}